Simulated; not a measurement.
{"formula": "Sr3V2O6", "space_group": "P-1", "property": "lattice thermal conductivity", "of": {"temperature_K": 300}, "method": {"name": "the phonons' Boltzmann equation with three-phonon, four-phonon and isotope scattering but none by spins, and wave-like tunnelling between branches, on forces from r²SCAN+U", "program": "The DFT code, phono3py 4.13 and FourPhonon 1.3, with our own scripts for the force constants", "known_error": "Our test against measurement left out runs that failed such a check."}, "notes": ["The crystal is taken as perfectly ordered, and any mixing of its elements on one kind of site, as in a solid solution, would usually lower the conductivity, and greatly if their masses differ widely.", "The forces are those of the antiferromagnetic state that was calculated, at 0 K. Heat that the spins carry is left out, and so is their scattering of phonons. That scattering would lower the lattice's part, above all where the spins are disordered. In our test at 300 K, MnF₂, MnO and MnTe, and NiO and Fe₂O₃ with a U, came out at 0.7 to 1.4 times their measured conductivities, but Cr₂O₃ at 3.4 times.", "An element's sites are numbered in the order in which the structure lists them.", "Wavevectors q are in the reciprocal axes of the conventional cell.", "The remaining notes are on the crystal's structure and ground state.", "In our tests on oxides, the gap in r²SCAN with a U missed measured ones by 0.5 eV on average, and was about as often too wide as too narrow.", "r²SCAN+U can choose the wrong magnetic order, or give one to a crystal that really has none.", "With a U, an order of the d orbitals can distort a crystal far more than it really does."], "caution": "Some of these results are doubtful; see the notes after them.", "values": {"conductivity_W_per_m_K": null}, "structure": {"cell": {"a": 6.612, "b": 6.648, "c": 6.663, "alpha": 93.15, "beta": 93.22, "gamma": 93.22}, "sites": [["Sr", "2i", 0.117, 0.7449, 0.3833], ["Sr", "2i", 0.2485, 0.6149, 0.8854], ["Sr", "2i", 0.3819, 0.1181, 0.7536], ["V", "1a", 0, 0, 0], ["V", "1h", 0.5, 0.5, 0.5], ["V", "2i", 0.2519, 0.2447, 0.2533], ["O", "2i", 0.0227, 0.8972, 0.7106], ["O", "2i", 0.0973, 0.2864, 0.9686], ["O", "2i", 0.2128, 0.4044, 0.5339], ["O", "2i", 0.2886, 0.9688, 0.0971], ["O", "2i", 0.4005, 0.528, 0.2132], ["O", "2i", 0.4769, 0.7904, 0.6019]], "relaxed_in": "r²SCAN+U (U = 1 eV on V)", "starting_structure": "a guess, made by putting other elements into another crystal's structure, and relaxing or resizing it with learned potentials"}, "ground_state": {"method": "r²SCAN+U", "program": "dft", "energy_above_hull_meV_per_atom": 0, "magnetic_order": "antiferromagnetic"}, "notes_on_the_results": {"notes": ["The conductivity isn't settled, since the fitted force constants miss the cubic forces by 25.4%, where the limit is 25%. That is a failure of the fit, which in a magnet or a metal can come of the electrons changing their state as the atoms move.", "The solution itself came to 3.18 W/(m K), as a mean over directions. That and the figures below may be far off, and count as no values. The force constants were fitted to the forces in 70 randomly displaced supercells, with Born charges found by perturbation theory with PBEsol+U, on the crystal as relaxed in that, with a U of 2.4 eV on V.", "By direction, the solution came to 3.41 W/(m K) along a, 2.84 along b and 3.07 along c, and its principal values are 2.34, 2.60 and 4.61. The lowest lies 35° from b.", "The heat capacity is 2.58 MJ/(m³ K). In displacements as large as classical thermal motion's, the cubic forces are 14% of the harmonic ones. The strongest bonds set that figure, which says little of a loosely held atom. Over all the modes, most of which carry little heat, the phonons' widths are on average 3.6% of their frequencies. Four-phonon collisions make 8% of the scattering of those that carry the heat.", "Half of the heat is carried by phonons below 67 cm⁻¹, and nine tenths below 259, in a spectrum that reaches 626. Half is carried by free paths of over 12 nm, in modes that hold 0.80% of the heat capacity. Half is carried by phonons that are faster than 3.3 km/s, and half by those that live longer than 3.6 ps. These medians follow whichever modes still carry the heat, so more scattering can raise them.", "By frequency, in steps of 50 cm⁻¹ from zero, the shares of the heat are 34, 32, 10, 7, 6, 3 and 3%, with 5% above 350. By branch, counted from the lowest at each wavevector, the first 6 carry 19, 30, 13, 5, 1 and 1%, and the other 60 together 31%.", "These are the 8 modes with the largest shares of the heat on this mesh of 343 wavevectors, each with its number of equivalent wavevectors, its frequency, speed and lifetime, and their joint share: branch 2 at q = (0, 1/7, 0), ×2, 31 cm⁻¹, 4.5 km/s, 34 ps, 4.2%; branch 2 at q = (1/7, 0, 0), ×2, 30 cm⁻¹, 4.2 km/s, 33 ps, 3.6%; branch 2 at q = (0, 0, 1/7), ×2, 31 cm⁻¹, 4.3 km/s, 27 ps, 3.1%; branch 3 at q = (1/7, 0, 0), ×2, 45 cm⁻¹, 6.1 km/s, 12 ps, 2.6%; branch 1 at q = (0, 0, 1/7), ×2, 24 cm⁻¹, 3.4 km/s, 32 ps, 2.3%; branch 1 at q = (0, 1/7, 0), ×2, 23 cm⁻¹, 3.3 km/s, 24 ps, 1.6%; branch 1 at q = (1/7, 0, 0), ×2, 23 cm⁻¹, 3.2 km/s, 25 ps, 1.6%; branch 3 at q = (0, 0, 1/7), ×2, 44 cm⁻¹, 5.8 km/s, 7.6 ps, 1.6%. The modes nearest Γ also stand for the longer waves that the mesh misses, so their shares, and those of the lowest frequencies, depend on the mesh.", "It would be 7% higher without four-phonon scattering, the same with one isotope of each element, and the same by relaxation times. Tunnelling between modes gives 22% of it, or 0.70 W/(m K), which is left out of the shares of the heat above. Our own correction for the longest sound waves, which phono3py's mesh samples poorly, gives 12% of the conductivity. In grains of 100 nm, whose walls scatter every phonon, it is 2.63 W/(m K), or 83% as much. Of the heat in those grains, tunnelling aside, half is carried below 85 cm⁻¹ and nine tenths below 283, and the lowest three branches carry 54%. With the bulk crystal's tunnelling, the conductivity within such a grain is 2.79 W/(m K) along a, 2.37 along b and 2.52 along c. Tunnelling isn't calculated again for the mean values without four-phonon scattering, with one isotope of each element and in grains, but is held at 0.70 W/(m K).", "By the fitted force constants, the lowest optical mode at Γ is 76 cm⁻¹, with 52% of its kinetic energy on Sr (21% on Sr2 and 21% on Sr3), 30% on V (30% on V3) and 17% on O; and the lowest mode of the waves that double the cell, at q = (0, 1/2, 0), is 75 cm⁻¹, with 63% of its kinetic energy on Sr (35% on Sr2 and 22% on Sr1), 23% on V (17% on V3) and 14% on O.", "A separate calculation of its harmonic spectrum, by frozen waves, found no imaginary mode at its own wavevectors.", "The remaining notes are on the crystal's structure and ground state.", "The crystal's structure is within 0.1 Å of space group C2/c.", "The crystal's relaxation began in space group R-3c with 22 atoms in the primitive cell, and didn't keep that symmetry.", "The lowest calculated mixture of competing phases rests on the fitted energy of V, with which that metal's compounds are usually off by 0.1 eV for each of its atoms, and seldom by over 0.3. Alloys and other metal-rich compounds of V are left out in r²SCAN+U, and one of them might lower the mixture."]}, "run_times": {"this_property": ["Drawing of randomly displaced supercells: 6 s on 4 vCPUs (AMD EPYC).", "r²SCAN+U single point, 72 runs (spin-polarised): from 2.4 min (132 atoms, 4 k-points) to 34 min (220 atoms, 4 k-points) on 16 vCPUs (AMD EPYC), summing to 9.3 h.", "r²SCAN+U single point, 2 runs (220 atoms, 9 k-points, spin-polarised): 23 to 40 min each on 32 vCPUs.", "PBEsol+U single point, 3 runs (44 atoms, spin-polarised): from 25 s (20 k-points) to 39 s (64 k-points) on 16 vCPUs (AMD EPYC), summing to 96 s.", "PBEsol+U search for the lowest filling of the orbitals (44 atoms, 6 k-points, spin-polarised, light settings): 7.0 min on 4 vCPUs (AMD EPYC).", "PBEsol+U relaxation, 2 runs (44 atoms, spin-polarised): 1.9 min (64 k-points, 2 steps) and 6.7 min (40 k-points, 20 steps) on 16 vCPUs (AMD EPYC).", "PBEsol+U single point with band energies, 2 runs (44 atoms, 64 k-points, spin-polarised): 71 s (bands at 59 k-points) and 2.6 min (bands at 128 k-points) on 16 vCPUs (AMD EPYC).", "PBEsol+U DFPT permittivity and Born charges with their ground state (44 atoms, 40 k-points, 48-point k-mesh for the field's response in a reduced basis, spin-polarised): 15 min on 32 vCPUs (AMD EPYC).", "phono3py and FourPhonon, phonon Boltzmann transport with three-phonon scattering and randomly sampled four-phonon processes, after a fit of force constants to given forces (22 atoms, 343 three-phonon q-points): 18 min on 16 vCPUs (AMD EPYC).", "Together these used 199 vCPU-hours."]}}